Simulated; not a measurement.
{"formula": "NiZnAl4", "space_group": "I4_1/amd", "property": "plasma frequency and Fermi velocity", "method": {"name": "r²SCAN", "program": "The DFT code and BoltzTraP2 26.3.1", "known_error": "In our tests on 28 metals, its plasma frequencies missed the measured ones by 13% in the median and were mostly too high, most of all in the magnets Fe and FeSn, at 1.7 and 2.6 times the measured."}, "notes": ["BoltzTraP2 interpolated the bands from 657 irreducible k-points. The sums over the Fermi surface are at 300 K, without spin–orbit coupling. The plasma frequency is Drude's, unscreened. All electrons are taken to have one mean free path λ, which isn't calculated. Correlations that make electrons heavier are left out."], "values": {"plasma_frequency_eV": 6.76, "rms_fermi_velocity_1e5_m_per_s": 9.59, "resistivity_times_mean_free_path_1e-16_ohm_m2": 11.0, "lowest_plasma_frequency_eV": 6.62, "highest_plasma_frequency_eV": 7.03, "resistivity_times_mean_free_path_along_best_axis_1e-16_ohm_m2": 10.6, "resistivity_times_mean_free_path_along_worst_axis_1e-16_ohm_m2": 11.3}, "structure": {"origin_choice": 2, "cell": {"a": 5.809, "c": 11.38}, "sites": [["Ni", "4a", 0, 0.75, 0.125], ["Zn", "4b", 0, 0.25, 0.375], ["Al", "16f", 0.2317, 0, 0]], "relaxed_in": "r²SCAN", "starting_structure": "a calculated one from the Alexandria database"}, "ground_state": {"method": "r²SCAN", "program": "dft", "energy_above_hull_meV_per_atom": 9, "magnetic_order": "none"}, "notes_on_the_results": {"notes": ["The plasma frequency is 6.62 eV in the ab plane and 7.03 along c, with a root mean square of 6.76. On their own k-mesh, these sums have 0.30 states per eV and atom at the Fermi level.", "The resistivity times λ is 11.3 × 10⁻¹⁶ Ω m² in the ab plane and 10.6 along c, with a harmonic mean of 11.0."]}, "run_times": {"this_property": ["r²SCAN single point with band energies, 6 runs (12 atoms, 245 k-points): from 8 s (bands at 46 k-points) to 32 s (bands at 320 k-points) on 4 vCPUs, summing to 2.0 min.", "r²SCAN single point with band energies (12 atoms, 245 k-points, bands at 105 k-points): 7 s on 16 vCPUs (AMD EPYC).", "BoltzTraP2, band interpolation and Boltzmann transport, 4 runs (12 atoms, 6 bands): from 12 s (105 irreducible k-points) to 14 s (657 irreducible k-points) on 4 vCPUs (Intel Xeon), summing to 52 s.", "Together these used 13 vCPU-minutes."]}}